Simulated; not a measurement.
{"formula": "La5Pt2O12", "space_group": "C2/m", "property": "magnetic moments under pressure", "method": {"name": "r²SCAN, from cells of slightly less and more volume with the shape and atoms relaxed, at 0 K", "program": "dft", "known_error": "In our tests of r²SCAN on three strongly magnetic metals, the net moment's fall with pressure was within 12% of the measured one in two of them, but three times too small in YFe₂, and in 29 crystals whose d ln m/d ln V was 1 or more, another meta-GGA found no magnetic order in half, and typically differed by a factor of two in the rest."}, "notes": ["The values leave out spin–orbit coupling.", "The remaining notes are on the crystal's structure and ground state.", "Without a U, r²SCAN can turn an insulating oxide or halide with moments into a metal.", "r²SCAN can give a metal moments that are too large, or that the real one lacks, and can choose the wrong order."], "caution": "The crystal's structure or ground state is in some doubt; see the notes after the results.", "structure": {"cell": {"a": 13.006, "b": 6.159, "c": 7.675, "beta": 107.09}, "sites": [["La", "2a", 0, 0, 0], ["La", "4i", 0.3049, 0, 0.1425], ["La", "4i", 0.3043, 0, 0.6627], ["Pt", "4h", 0, 0.2467, 0.5], ["O", "4i", 0.0001, 0, 0.3329], ["O", "4i", 0.4992, 0, 0.6687], ["O", "8j", 0.153, 0.2472, 0.0763], ["O", "8j", 0.1606, 0.2602, 0.5805]], "relaxed_in": "r²SCAN", "starting_structure": "a calculated one from the Alexandria database"}, "values": {"log_moment_slope_with_log_volume": 0.05, "hydrostatic_bulk_modulus_GPa": 136}, "ground_state": {"method": "r²SCAN", "program": "dft", "energy_above_hull_meV_per_atom": 0, "magnetic_order": "ferromagnetic", "kind_of_order_is_decided_in_this_method": false}, "notes_on_the_results": {"notes": ["With 2% less and more volume (steps of 0.02 in ln V), and the shape and atoms relaxed, in the same magnetic order, the pressure changes by +2.84 and −2.59 GPa, which is a bulk modulus of 136 GPa. Each 1% of volume changes a by 0.26%, b by 0.29% and c by 0.47%, and the angles too.", "The integral of the spin density's size, which is 0.06 μB per atom, changes by −0.10% when squeezed and by +0.10% when stretched, so d ln m/d ln V is 0.05. The net moment doesn't change.", "The remaining notes are on the crystal's structure and ground state.", "The magnetic order is undecided, since the lowest states are too close to rank with confidence.", "Spin–orbit coupling takes the ground state's density of states at the Fermi level from 0.30 to 0.42 per eV per atom."]}, "run_times": {"this_property": ["r²SCAN relaxation in a fixed cell, 7 runs (19 atoms, 300 k-points, spin-polarised): from 51 s (3 steps) to 4.2 min (6 steps) on 16 vCPUs (AMD EPYC), summing to 12 min."]}}